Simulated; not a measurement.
{"material": "amorphous SiO₂/largely crystalline HfO₂ with an oxide layer of 50% Pb and 50% Ti", "family": "dipole layers between amorphous silica and largely crystalline hafnia", "design": {"dopant": "Ti", "codopant": "Pb", "share": 50}, "added_cations_1e14_per_cm2": {"Pb": 3.63, "Ti": 3.63}, "method": "Learned potentials made this structure. NEP89 quenched the two films, and PET-MAD relaxed them, and then, with every mass set to 25 u, melted the middle of the stack at 5000 K, held it at 3200 K for 4.5 ps, cooled it to 1400 K in 9 ps and then to 100 K, and relaxed it. r²SCAN at 500 eV (PAW, Γ point, dipole correction) then relaxed it for up to 12 steps, towards 0.12 eV/Å. Atoms tagged 0 stayed where the potentials put them, and those tagged 2 moved as one body. The undoped stacks' and crystalline oxides' values were calculated beforehand in the DFT code, with the same PAW files. A threshold shift is the vacuum step of a blank, which is the same stack with a layer of HfO₂, less this stack's.", "check_against_measurements": "This method missed its check: for six elements, differences between mean shifts were 0.32 V off, where 0.25 was allowed and predicting no change gives 0.44. That supports a large change's direction, and not its size. The other quantities are unchecked. No measured shift was compared for Pb. Measured with Ti alone, in other stacks: about +0.25 V for 1 nm of its oxide (Maeng et al., Applied Physics Letters 96, 082905, 2010).", "limits": "There is no silicon channel, gate metal or fixed charge, and the layer was put at the interface by hand. The potentials have no explicit long-range electrostatics. PET-MAD's energies favour large dipoles more than r²SCAN's do, so it probably exaggerates differences between layers. The slab's free faces can set its gap. The melt's height is fixed by an assumed volume for each oxide, which the added thickness mostly repeats.", "note": "This is one small glass. Its step scatters from glass to glass by 0.6 to 1.2 V, depending on the layer, so only the mean of many is a prediction. A state's shares are as the DFT code divides it among the atoms, and another division would give other shares.", "zero_of_the_shifts": "The blank only adds HfO₂ to HfO₂, which should shift nothing, yet its vacuum step lies 0.26 ± 0.05 V from that of the stack with no layer, for an unknown cause. So the zero of these shifts is unsure by about that much, and those from the blank were mostly more negative than the measured ones.", "threshold_shift_of_all_cells_V": {"mean": -0.456, "standard_error": 0.061, "cells": 127, "mean_from_the_stack_with_no_layer": -0.196}, "r2SCAN": {"vacuum_step_hafnia_less_silica_eV": -1.095, "slab_gap_eV": 2.586, "highest_filled_state_shares": {"O": 0.95, "Si": 0.0, "Hf": 0.05, "Ti": 0.0, "Pb": 0.0}, "lowest_empty_state_shares": {"O": 0.19, "Si": 0.0, "Hf": 0.01, "Ti": 0.79, "Pb": 0.01}, "threshold_shift_V": 0.119, "largest_force_left_eV_per_angstrom": 0.073, "dopants": {"Pb": {"effective_coordination_number": 3.46, "oxygen_bond_angstrom": 2.333, "share_of_its_oxygens_on_Si": 0.27, "share_of_its_oxygens_on_Hf": 0.73}, "Ti": {"effective_coordination_number": 4.35, "oxygen_bond_angstrom": 1.889, "share_of_its_oxygens_on_Si": 0.29, "share_of_its_oxygens_on_Hf": 0.57}}, "Si_O_Si_bridges": 44, "oxygens_on_one_Si": 8, "O_O_bonds": 0}, "structure_from_the_learned_potentials": {"cell_angstrom": [10.5, 10.5, 30.0], "elements": "O O O O O O Si O Si Si Si O O O O O Si Si Si O O O O O O Si Si Si O O O Si O O O O Si O O O O Si O O O O Si Si O O Si Si O O Si O O O O O Si Si Si Si O O O Si O O O Si O O Hf O O Hf O Hf O O O Hf O Hf O O O O Hf O Hf Hf Hf Hf O O O O O O Hf O O O Hf O Hf O O O O Hf O O Hf Hf O O O Hf O O Hf O Hf O O O Hf Hf O O O Hf Hf O O O O Hf O O Ti O O O O O Pb Ti O Pb O Pb O Ti O O O O Ti Pb", "tags": "10111001101101000101001001100010000101111001000010001111001111100101010121112212222122111221211121121122211112112222121221122112211122122111222111111111111111111111", "positions_angstrom": [[7.791, 2.664, 10.024], [5.072, 6.774, 6.764], [5.82, 5.701, 10.023], [8.059, 4.431, 12.002], [1.178, 8.253, 12.273], [7.881, 7.636, 6.427], [1.552, 8.604, 6.769], [6.016, 8.103, 11.16], [4.182, 5.526, 10.083], [4.148, 9.952, 6.602], [8.34, 0.212, 11.976], [3.748, 6.956, 10.854], [2.979, 3.093, 6.671], [3.945, 1.554, 13.059], [3.766, 5.393, 8.494], [9.77, 1.144, 8.858], [4.413, 2.364, 6.902], [4.582, 7.903, 11.887], [8.202, 1.289, 9.262], [6.082, 2.712, 12.059], [1.189, 4.68, 8.253], [5.832, 3.13, 6.594], [1.791, 0.283, 12.393], [2.469, 7.542, 7.634], [9.342, 5.638, 5.706], [0.997, 6.687, 11.875], [3.394, 0.349, 12.103], [9.357, 4.074, 6.152], [6.7, 7.83, 8.618], [0.802, 9.751, 7.633], [1.085, 6.552, 10.224], [0.252, 5.694, 9.114], [4.373, 0.968, 6.054], [9.897, 6.681, 8.113], [2.63, 5.498, 6.171], [8.127, 6.75, 10.565], [3.447, 0.871, 9.056], [8.516, 1.801, 12.34], [0.683, 9.827, 10.189], [4.974, 3.904, 14.108], [9.969, 6.23, 12.279], [7.42, 2.819, 6.874], [1.883, 1.278, 8.872], [4.681, 3.983, 16.772], [0.444, 3.66, 6.064], [4.423, 2.023, 8.491], [1.805, 4.212, 6.796], [0.62, 0.262, 8.872], [7.235, 10.048, 12.932], [3.784, 10.035, 8.194], [9.432, 7.019, 6.573], [6.34, 7.835, 7.041], [3.971, 9.366, 12.211], [9.776, 4.79, 10.06], [6.648, 7.096, 10.056], [1.983, 5.776, 12.72], [8.34, 2.939, 5.466], [7.462, 1.465, 7.808], [3.674, 4.249, 10.871], [3.746, 0.791, 10.612], [5.272, 2.447, 13.414], [8.945, 5.547, 11.245], [4.031, 4.463, 15.332], [3.541, 6.37, 7.219], [8.438, 3.956, 7.55], [7.931, 0.111, 10.376], [2.795, 9.296, 5.896], [7.611, 2.941, 11.6], [5.598, 9.187, 6.476], [9.752, 10.026, 12.357], [0.24, 7.899, 6.03], [0.72, 9.708, 11.786], [7.736, 3.051, 22.516], [5.021, 1.215, 17.262], [4.924, 8.166, 19.325], [0.465, 2.464, 17.386], [7.736, 10.052, 22.516], [3.898, 1.298, 23.013], [8.564, 2.663, 18.6], [1.232, 6.546, 24.108], [7.78, 1.3, 24.473], [10.264, 6.548, 22.714], [10.264, 3.048, 22.716], [7.627, 2.942, 20.357], [2.527, 4.797, 24.484], [1.233, 3.046, 24.108], [0.854, 8.684, 20.063], [5.781, 6.126, 19.436], [8.952, 1.333, 20.824], [7.78, 4.799, 24.471], [6.487, 3.046, 24.102], [3.695, 8.47, 20.871], [9.15, 4.798, 23.0], [2.149, 2.949, 20.495], [4.342, 4.77, 18.873], [7.463, 10.024, 20.459], [0.086, 1.297, 24.529], [9.222, 8.455, 16.503], [2.646, 3.648, 15.117], [5.34, 1.296, 24.534], [8.669, 10.181, 18.839], [6.405, 1.324, 20.734], [1.233, 10.046, 24.109], [0.086, 4.798, 24.53], [2.486, 6.55, 22.527], [2.8, 8.34, 16.162], [2.34, 2.709, 16.887], [0.531, 3.773, 19.884], [3.897, 10.082, 16.785], [10.262, 10.047, 22.717], [1.144, 1.136, 20.141], [3.605, 1.263, 20.901], [5.011, 10.047, 22.721], [6.487, 6.546, 24.102], [2.527, 1.3, 24.485], [5.34, 8.296, 24.534], [4.914, 1.306, 19.355], [9.15, 1.297, 23.001], [0.4, 10.16, 17.816], [2.485, 3.052, 22.525], [7.737, 6.551, 22.515], [7.564, 6.71, 20.357], [2.196, 4.817, 17.49], [2.528, 8.299, 24.482], [3.899, 8.297, 23.011], [8.896, 8.28, 20.757], [9.951, 8.502, 18.687], [5.34, 4.797, 24.533], [7.779, 8.298, 24.47], [6.347, 8.266, 20.794], [2.266, 9.892, 20.451], [10.056, 1.244, 18.894], [0.086, 8.296, 24.53], [5.011, 3.047, 22.721], [3.874, 6.07, 15.572], [6.487, 10.046, 24.103], [9.15, 8.297, 23.0], [3.443, 9.996, 18.756], [8.367, 4.842, 20.657], [7.979, 7.508, 18.462], [5.011, 6.546, 22.719], [3.898, 4.796, 23.012], [2.485, 10.053, 22.526], [3.577, 4.499, 20.669], [6.482, 10.168, 14.58], [3.254, 2.708, 18.741], [2.469, 0.825, 16.166], [4.709, 9.67, 14.881], [7.352, 10.337, 16.136], [5.868, 3.259, 19.175], [10.142, 4.581, 18.116], [7.504, 8.548, 16.794], [0.735, 7.144, 17.726], [6.658, 2.61, 16.691], [3.522, 6.746, 18.554], [0.687, 9.688, 15.68], [6.691, 8.056, 15.134], [4.799, 7.738, 15.161], [4.739, 7.308, 13.396], [5.922, 10.014, 19.126], [5.278, 8.364, 17.179], [6.122, 1.557, 14.474], [2.36, 6.666, 17.181], [2.059, 3.697, 12.176]]}, "structure_after_r2SCAN": {"cell_angstrom": [10.5, 10.5, 30.0], "elements": "O O O O O O Si O Si Si Si O O O O O Si Si Si O O O O O O Si Si Si O O O Si O O O O Si O O O O Si O O O O Si Si O O Si Si O O Si O O O O O Si Si Si Si O O O Si O O O Si O O Hf O O Hf O Hf O O O Hf O Hf O O O O Hf O Hf Hf Hf Hf O O O O O O Hf O O O Hf O Hf O O O O Hf O O Hf Hf O O O Hf O O Hf O Hf O O O Hf Hf O O O Hf Hf O O O O Hf O O Ti O O O O O Pb Ti O Pb O Pb O Ti O O O O Ti Pb", "tags": "10111001101101000101001001100010000101111001000010001111001111100101010121112212222122111221211121121122211112112222121221122112211122122111222111111111111111111111", "positions_angstrom": [[7.792, 2.651, 10.035], [5.072, 6.774, 6.764], [5.827, 5.663, 9.998], [8.055, 4.373, 12.008], [1.16, 8.199, 12.264], [7.881, 7.636, 6.427], [1.552, 8.604, 6.769], [5.98, 8.049, 11.151], [4.194, 5.476, 10.075], [4.148, 9.952, 6.602], [8.313, 0.138, 11.96], [3.725, 6.884, 10.835], [2.979, 3.093, 6.671], [3.944, 1.41, 13.058], [3.766, 5.393, 8.494], [9.77, 1.144, 8.858], [4.413, 2.364, 6.902], [4.556, 7.805, 11.886], [8.202, 1.289, 9.262], [6.082, 2.593, 12.07], [1.189, 4.68, 8.253], [5.832, 3.13, 6.594], [1.767, 0.225, 12.368], [2.469, 7.542, 7.634], [9.342, 5.638, 5.706], [0.977, 6.632, 11.875], [3.37, 0.245, 12.085], [9.357, 4.074, 6.152], [6.7, 7.83, 8.618], [0.802, 9.751, 7.633], [1.075, 6.539, 10.226], [0.252, 5.694, 9.114], [4.373, 0.968, 6.054], [9.897, 6.681, 8.113], [2.63, 5.498, 6.171], [8.112, 6.712, 10.568], [3.447, 0.871, 9.056], [8.498, 1.723, 12.35], [0.683, 9.796, 10.166], [4.994, 3.684, 14.14], [9.948, 6.182, 12.278], [7.42, 2.819, 6.874], [1.883, 1.278, 8.872], [4.584, 3.634, 16.777], [0.444, 3.66, 6.064], [4.423, 2.023, 8.491], [1.805, 4.212, 6.796], [0.62, 0.262, 8.872], [7.232, 9.91, 12.896], [3.784, 10.035, 8.194], [9.432, 7.019, 6.573], [6.34, 7.835, 7.041], [3.919, 9.255, 12.206], [9.773, 4.776, 10.046], [6.639, 7.066, 10.047], [1.954, 5.707, 12.712], [8.34, 2.939, 5.466], [7.462, 1.465, 7.808], [3.698, 4.183, 10.844], [3.743, 0.718, 10.606], [5.292, 2.247, 13.423], [8.926, 5.5, 11.238], [3.998, 4.168, 15.343], [3.541, 6.37, 7.219], [8.438, 3.956, 7.55], [7.919, 0.09, 10.354], [2.795, 9.296, 5.896], [7.601, 2.878, 11.618], [5.598, 9.187, 6.476], [9.731, 9.957, 12.321], [0.24, 7.899, 6.03], [0.702, 9.65, 11.761], [7.575, 2.632, 22.457], [4.956, 0.865, 17.226], [4.815, 7.787, 19.274], [0.382, 2.116, 17.352], [7.574, 9.633, 22.457], [3.736, 0.878, 22.954], [8.461, 2.272, 18.548], [1.071, 6.127, 24.049], [7.618, 0.88, 24.414], [10.103, 6.129, 22.655], [10.102, 2.629, 22.657], [7.508, 2.538, 20.306], [2.366, 4.378, 24.425], [1.071, 2.627, 24.05], [0.757, 8.284, 19.986], [5.678, 5.748, 19.367], [8.83, 0.913, 20.75], [7.618, 4.38, 24.412], [6.325, 2.627, 24.044], [3.573, 8.08, 20.802], [8.988, 4.378, 22.942], [2.03, 2.55, 20.44], [4.231, 4.395, 18.844], [7.36, 9.617, 20.397], [-0.075, 0.878, 24.47], [9.11, 8.166, 16.441], [2.614, 3.369, 15.055], [5.179, 0.877, 24.475], [8.562, 9.765, 18.752], [6.294, 0.912, 20.677], [1.071, 9.627, 24.05], [-0.076, 4.379, 24.471], [2.325, 6.131, 22.468], [2.778, 8.009, 16.083], [2.249, 2.386, 16.817], [0.435, 3.424, 19.862], [3.802, 9.775, 16.732], [10.101, 9.627, 22.658], [1.02, 0.747, 20.075], [3.478, 0.859, 20.84], [4.849, 9.628, 22.662], [6.325, 6.126, 24.043], [2.366, 0.881, 24.426], [5.178, 7.876, 24.475], [4.808, 0.923, 19.311], [8.988, 0.878, 22.942], [0.316, 9.783, 17.745], [2.323, 2.632, 22.466], [7.576, 6.131, 22.457], [7.452, 6.307, 20.294], [2.105, 4.484, 17.427], [2.366, 7.88, 24.424], [3.738, 7.877, 22.952], [8.782, 7.869, 20.695], [9.871, 8.101, 18.613], [5.178, 4.377, 24.475], [7.617, 7.879, 24.411], [6.238, 7.862, 20.736], [2.156, 9.504, 20.389], [9.953, 0.846, 18.819], [-0.076, 7.876, 24.472], [4.849, 2.627, 22.662], [3.872, 5.774, 15.558], [6.325, 9.626, 24.044], [8.989, 7.877, 22.941], [3.349, 9.642, 18.702], [8.247, 4.433, 20.607], [7.896, 7.117, 18.394], [4.85, 6.127, 22.66], [3.736, 4.377, 22.953], [2.323, 9.634, 22.468], [3.452, 4.104, 20.627], [6.465, 9.893, 14.564], [3.138, 2.336, 18.677], [2.376, 0.503, 16.116], [4.679, 9.424, 14.862], [7.299, 10.114, 16.129], [5.752, 2.885, 19.166], [10.048, 4.209, 18.091], [7.422, 8.3, 16.818], [0.66, 6.836, 17.562], [6.629, 2.247, 16.667], [3.421, 6.386, 18.498], [0.62, 9.277, 15.606], [6.659, 7.841, 15.108], [4.762, 7.476, 15.157], [4.708, 7.143, 13.361], [5.831, 9.62, 19.067], [5.21, 8.04, 17.119], [6.108, 1.31, 14.456], [2.301, 6.325, 17.095], [2.104, 3.626, 12.178]]}, "run_times": ["melt and quench of 2 cells with the learned potential PET-MAD, 64 runs (164 atoms): 3,334 to 6,077 s each on 4 vCPUs (AMD EPYC).", "r²SCAN relaxation, 127 runs (164 atoms): 115 to 1,108 s each on 16 vCPUs (AMD EPYC, Intel Xeon).", "HSE06 single point, 4 runs (164 atoms): 477 to 693 s each on 16 vCPUs (AMD EPYC)."]}